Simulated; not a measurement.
{"reaction": "GeEtCl3 → GeCl3 + Et", "what": "Loss of Et from trichloro(ethyl)germane as a radical, in the gas", "ligands": {"Et": "ethyl"}, "about": "Each species is calculated as one uncharged molecule in vacuum, in its lowest form found, whatever its form in a real solid, liquid or vapour. Molecules are chosen to fill series, and some have never been made.", "series": ["Loss of Et from MEtCl3 as a radical, in the gas", "Loss of X from GeCl3X as a radical, in the gas", "Loss of Et from GeEtZ3 as a radical, in the gas"], "method": {"program": "The DFT code, in Gaussian basis sets, with all electrons and scalar relativity (X2C).", "structures": "Shapes, conformers and spins were searched with the learned potential OrbMol-v2. The lowest few of each spin were then relaxed in PBE0-D3(BJ), which also gave the harmonic vibrations. That used x2c-TZVPPall on C and H, and the energies' basis on other atoms.", "energies": "Single points on those structures, each with a search for lower electronic states, in x2c-TZVPPall (quadruple zeta from K on) with added diffuse functions, and with no counterpoise correction. Open shells are unrestricted, and so is a singlet where that lowers it. Each species has the spin that is lowest in ωB97M-V, which is the main method. ωB97M(2) is a double hybrid.", "CCSD(T)": "On restricted Hartree–Fock orbitals, in x2c-TZVPPall, plus MP2's change on going to x2c-QZVPPall with added diffuse functions. Hf to Hg instead have cc-pwCVTZ-PP and cc-pwCVQZ-PP, with core potentials. The valence is correlated, with any shells just under it, and the rest is frozen. It isn't extrapolated to a complete basis.", "thermal_terms": "An ideal gas at 1 bar, of rigid rotors with PBE0-D3(BJ)'s unscaled harmonic vibrations. The entropy of modes under about 100 cm⁻¹ is damped by Grimme's formula. Only one conformer counts, so entropies and free energies of floppy molecules are rough. All the methods share these terms, and the spin–orbit shift.", "charges_and_bond_orders": "Intrinsic charges and spin populations come from the DFT code's own form of intrinsic atomic orbitals, and bond orders are Wiberg–Mayer indices in similar orbitals.", "spin_orbit_coupling": "Only degenerate radicals' first-order lowering is counted, from their PBE0 orbitals, or for a free atom from the DFT code's built-in PBE atom."}, "check_against_measurements": "On 36 measured main-group bond enthalpies (nearly all to H, halogens or alkyls, and none of them to Ga or In), ωB97M-V is off by a mean of 10 kJ/mol (3.1%), and passes the marks that were set beforehand. Its changes between like molecules are 18% off, and 40 of the 40 clear ones have the right sign. The other methods' mean errors are PBE0-D3(BJ) 4.7% on 39, r²SCAN-D4 5.4% on 39, ωB97M(2) 3.3%, CCSD(T) 3.3% on 38. Cases that the two ωB97M functionals were probably fitted to don't count for those.", "check_of_the_search": "Of 139 random reactions that were searched again, with 2.5 times the effort and other random starts, 0 of 263 species and 2 of 32 saddles came out over 4 kJ/mol lower. The largest fall in a barrier was 41 kJ/mol (13%). The reaction enthalpies moved by a mean of 0.1 kJ/mol (0.04%). That leaves out 1 whose repeat hadn't ended.", "products_less_reactants": {"enthalpy_at_298_K_kJ_per_mol": {"ωB97M-V": 316.4, "PBE0-D3(BJ)": 306.0, "r²SCAN-D4": 287.0, "ωB97M(2)": 329.3, "CCSD(T)": 328.8}, "agreement": "The 5 values agree on its sign. They span 42 kJ/mol, or 13% of ωB97M-V's.", "its_parts_kJ_per_mol": {"ωB97M-V electronic energy": 331.0, "spin–orbit shift": 0.0, "PBE0-D3(BJ) zero-point energy": -18.4, "heating to 298 K": 3.7}, "PBE0-D3(BJ)_entropy_at_298_K_J_per_mol_K": 189, "ωB97M-V_Gibbs_energy_at_1_bar_kJ_per_mol": {"298 K": 260, "500 K": 221, "700 K": 182}, "D3(BJ)_dispersion's_part_of_PBE0's_value_kJ_per_mol": 12.4}, "the_broken_bond_in_PBE0-D3(BJ)": {"ligand": "Et", "distances_Å": {"Ge–C": 1.931}, "bond_order": 0.88, "relaxed_force_constant_N_per_m": 261, "ligand's_intrinsic_charge_e": -0.14, "ligand's_Bader_charge_e": -0.21, "electronic_energy_to_part_the_unrelaxed_fragments_kJ_per_mol": 347, "their_relaxation_afterwards_kJ_per_mol": {"the rest": -1, "the ligand": -26}}, "ceilings_on_the_rate": {"method": "A rough ceiling, as no path was searched: the equilibrium constant, times the rate at which the two products would rejoin if every collision of hard spheres 5 Å across did so, and at most kT/h. A barrier to rejoining, a change of spin or the need to line up makes the real rate lower, perhaps by powers of ten. It's the forward rate alone, in the high-pressure limit, so a small molecule at a reactor's pressure can be far slower, and a surface far faster. The rates aren't checked against measurements, and an error of 10 kJ/mol changes one 8-fold at 300 °C. The methods share their entropies, whose error can be tenfold too, and isn't in the spread.", "200 °C": {"log10_of_the_rate_per_s": {"ωB97M-V": -15.1, "PBE0-D3(BJ)": -13.9, "r²SCAN-D4": -11.8, "ωB97M(2)": -16.5, "CCSD(T)": -16.4}, "spread_across_methods_in_powers_of_ten": 4.7, "in_ωB97M-V": {"set_by": "the products' parting", "ΔH_kJ_per_mol": 316, "log10_of_the_prefactor_of_exp(−ΔH/RT)_per_s": 19.8}}, "300 °C": {"log10_of_the_rate_per_s": {"ωB97M-V": -9.0, "PBE0-D3(BJ)": -8.0, "r²SCAN-D4": -6.3, "ωB97M(2)": -10.2, "CCSD(T)": -10.1}, "spread_across_methods_in_powers_of_ten": 3.9, "in_ωB97M-V": {"set_by": "the products' parting", "ΔH_kJ_per_mol": 315, "log10_of_the_prefactor_of_exp(−ΔH/RT)_per_s": 19.8}}, "400 °C": {"log10_of_the_rate_per_s": {"ωB97M-V": -4.7, "PBE0-D3(BJ)": -3.9, "r²SCAN-D4": -2.4, "ωB97M(2)": -5.7, "CCSD(T)": -5.7}, "spread_across_methods_in_powers_of_ten": 3.3, "in_ωB97M-V": {"set_by": "the products' parting", "ΔH_kJ_per_mol": 314, "log10_of_the_prefactor_of_exp(−ΔH/RT)_per_s": 19.7}}}, "species": [{"species": "GeEtCl3", "name": "trichloro(ethyl)germane", "formula": "C2H5Cl3Ge", "spin": "singlet", "starts_relaxed": {"by the learned potential": 16, "by DFT, until clearly higher": 1}, "in_PBE0-D3(BJ)": {"bonds_to_the_centre": [{"ligand": "Et", "count": 1, "distances_Å": {"Ge–C": 1.931}, "bond_order": 0.88, "relaxed_force_constant_N_per_m": 261, "ligand's_intrinsic_charge_e": -0.14}, {"ligand": "Cl", "count": 3, "distances_Å": {"Ge–Cl": 2.137}, "bond_order": 0.88, "relaxed_force_constant_N_per_m": 250, "ligand's_intrinsic_charge_e": -0.3}], "angles_degrees": {"C–Ge–Cl": [111, 112], "Cl–Ge–Cl": [107, 108]}, "centre's_charge_e": {"intrinsic": 1.03, "Bader": 1.84}, "dipole_moment_D": 3.05, "highest_filled_level_eV": -8.92, "orbital_gap_eV": 7.58, "zero_point_energy_kJ_per_mol": 183.9, "entropy_at_298_K_J_per_mol_K": 403, "strongest_harmonic_infrared_bands_[cm⁻¹,km/mol]": [[399, 22], [432, 175], [599, 18], [717, 21], [3055, 16]], "atoms_Å": "Ge 0.000 0.000 0.000; C 1.559 -2.328 -0.651; C 0.917 -1.108 -1.288; H 2.299 -2.044 0.099; H 0.816 -2.963 -0.166; H 2.066 -2.926 -1.410; H 0.167 -1.376 -2.035; H 1.650 -0.457 -1.769; Cl -1.551 -1.084 0.993; Cl -0.894 1.708 -0.916; Cl 1.338 0.705 1.510"}}, {"species": "GeCl3", "name": "germanium trichloride", "formula": "Cl3Ge", "spin": "doublet", "⟨S²⟩_in_ωB97M-V": 0.754, "starts_relaxed": {"by the learned potential": 16, "by DFT, until clearly higher": 3}, "in_PBE0-D3(BJ)": {"bonds_to_the_centre": [{"ligand": "Cl", "count": 3, "distances_Å": {"Ge–Cl": 2.149}, "bond_order": 0.96, "relaxed_force_constant_N_per_m": 230, "ligand's_intrinsic_charge_e": -0.26}], "angles_degrees": {"Cl–Ge–Cl": [109]}, "centre's_charge_e": {"intrinsic": 0.78, "Bader": 1.49}, "centre's_intrinsic_spin_population": 0.59, "dipole_moment_D": 1.15, "highest_filled_level_eV": -7.64, "orbital_gap_eV": 2.95, "zero_point_energy_kJ_per_mol": 9.8, "entropy_at_298_K_J_per_mol_K": 336, "strongest_harmonic_infrared_bands_[cm⁻¹,km/mol]": [[128, 3], [162, 4], [379, 9], [418, 183]], "atoms_Å": "Ge 0.000 0.000 0.000; Cl 1.586 -1.138 -0.899; Cl 0.638 2.044 0.179; Cl -0.378 -0.783 1.965"}}, {"species": "Et", "name": "ethyl radical", "formula": "C2H5", "smiles": "[CH2]C", "spin": "doublet", "⟨S²⟩_in_ωB97M-V": 0.753}], "run_times": ["search over shapes, conformers and spins, with the learned potential OrbMol-v2, 3 runs (4 to 11 atoms): 14 to 33 s each on 4 vCPUs (AMD EPYC, Intel Xeon).", "PBE0-D3(BJ) relaxations and vibrations, in the DFT code, 3 runs (4 to 11 atoms): 20 to 241 s each on 4 vCPUs (AMD EPYC).", "single points in four functionals, with PBE0's charges and bond orders, in the DFT code, 3 runs (4 to 11 atoms): 19 to 105 s each on 4 vCPUs (AMD EPYC).", "CCSD(T) in a triple-zeta basis, and MP2 in a quadruple-zeta one, in the DFT code (11 atoms): 68 s on 16 vCPUs (AMD EPYC).", "CCSD(T) in a triple-zeta basis, and MP2 in a quadruple-zeta one, in the DFT code (4 atoms): 48 s on 8 vCPUs (AMD EPYC).", "CCSD(T) in a triple-zeta basis, and MP2 in a quadruple-zeta one, in the DFT code (7 atoms): 9 s on 4 vCPUs (AMD EPYC).", "PBE0-D3(BJ) single points of the two unrelaxed fragments, in the DFT code (4 atoms): 10 s on 4 vCPUs (AMD EPYC)."]}